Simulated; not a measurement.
{"formula": "La3Y2Ga3O12", "space_group": "Ia-3d", "property": "relaxed structure and formation energy", "method": {"name": "r²SCAN", "program": "dft", "known_error": "On oxides and halides in our tests, it missed measured formation enthalpies by 0.07 eV per atom and volumes by 1% on average. Its competing phases and elements may have used any of our builds. Put on one zero, their energies agreed within 0.13 meV per atom in nine of ten, but about one magnetic run in fifty ended in another state."}, "notes": ["A learned potential took the relaxation's first steps, and DFT finished it. No distortion of lower symmetry was looked for, except any that an order of spins or orbitals brings, so the crystal may be unstable against one.", "The hull is built from a list of measured and predicted phases of these elements, in the same method. Most of those were relaxed by a learned potential and then loosely by DFT, which in a few left the potential's cell as it was.", "In our tests the cohesive energies of 22 transition metals missed by 0.4 eV per atom on average, and a compound carries its elements' errors in proportion.", "Our list of phases has no other structure of this formula, so none was compared.", "The gap in r²SCAN is typically 20 to 30% too narrow, by our tests."], "values": {"formation_energy_eV_per_atom": -3.206, "energy_above_hull_meV_per_atom": 0, "cohesive_energy_eV_per_atom": 6.34, "band_gap_eV": 3.74, "gap_is_direct": true, "least_direct_gap_eV": 3.74, "density_g_per_cm3": 5.85, "volume_Å3_per_atom": 14.13, "magnetic_order": "none", "dimensions_of_bonding": 3, "is_polar": false, "nearest_neighbours_Å": {"Ga–O": 1.87, "Y–O": 2.25, "La–O": 2.5}, "neighbours": {"La": "8 O (4 at 2.50 and 4 at 2.60 Å)", "Y": "6 O at 2.25 Å [YO₆ octahedron, angles 86 to 94°]", "Ga": "4 O at 1.87 Å [GaO₄ tetrahedron, angles 99 to 115°]", "O": "1 Ga at 1.87 Å, 1 Y at 2.25 Å and 2 La at 2.50 and 2.60 Å"}, "shortest_distances_of_other_pairs_Å": {"La–Ga": 3.28, "La–Y": 3.67, "Y–Ga": 3.67}, "lowest_mixture_of_other_formulas": [{"formula": "LaGaO3", "space_group": "Pnma", "share_of_atoms": 0.75, "formation_energy_eV_per_atom": -2.966, "structure_is_from": "the Materials Project"}, {"formula": "Y2O3", "space_group": "Ia-3", "share_of_atoms": 0.25, "formation_energy_eV_per_atom": -3.871, "structure_is_from": "the Materials Project"}], "energy_above_that_mixture_meV_per_atom": -13}, "structure": {"cell": {"a": 13.125}, "sites": [["La", "24c", 0.125, 0, 0.25], ["Y", "16a", 0, 0, 0], ["Ga", "24d", 0.375, 0, 0.25], ["O", "96h", 0.0322, 0.057, 0.6583]], "relaxed_in": "r²SCAN", "before_relaxation": {"source": "a guess, made by putting other elements into another crystal's structure, and relaxing or resizing it with learned potentials", "space_group": "Ia-3d", "cell": {"a": 13.127}, "sites": [["La", "24c", 0.125, 0, 0.25], ["Y", "16a", 0, 0, 0], ["Ga", "24d", 0.375, 0, 0.25], ["O", "96h", 0.0321, 0.0569, 0.6584]]}}, "notes_on_the_results": {"notes": ["Through its 8 O, La shares edges with 4 La, 4 Y and 2 Ga, and corners with 4 Ga. Through its 6 O, Y shares edges with 6 La, and corners with 6 Ga. Through its 4 O, Ga shares edges with 2 La, and corners with 4 La and 4 Y.", "The formation energy is relative to double hcp La, hcp Y (ferromagnetic in r²SCAN, unlike the real metal; the moments lower that metal by about 40 meV per Y atom), α-Ga and O₂ molecules.", "The relaxed crystal is itself among the listed phases, one built by analogy with a form of La₃Lu₂Ga₃O₁₂.", "No moments survive from a start with parallel spins.", "The band gap is direct, at Γ."]}, "run_times": {"relaxation_and_ground_state": ["The learned potential PET-MAD, first guess at the structure, which DFT may not use (80 atoms): 10 s on 4 vCPUs (AMD EPYC).", "r²SCAN single point, 2 runs (80 atoms): 15 s (2×2×2 k-mesh, spin-polarised) and 17 s (32 k-points) on 16 vCPUs.", "r²SCAN relaxation (80 atoms, 2×2×2 k-mesh, 5 steps): 16 s on 16 vCPUs (Intel Xeon).", "r²SCAN single point with band energies, 2 runs (80 atoms, 2×2×2 k-mesh): 14 s (bands at 2 k-points) and 22 s (bands at 8 k-points) on 16 vCPUs.", "Together these used 23 vCPU-minutes."]}}